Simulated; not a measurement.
{"material": "amorphous Hf₇₆Ge₂₄ oxide", "family": "optical oxide films and glasses", "design": {"base": "Hf", "second": "Ge", "second_percent": 24, "third": null, "third_percent": 0, "fourth": null, "fourth_percent": 0}, "nominal_atomic_percent": {"Ge": 8.0, "Hf": 25.33, "O": 66.67}, "method": "One cell of this glass, which learned potentials quenched from the melt and DFT then relaxed. One cell's values scatter about the glass's. Springs kept the hot anions from pairing. So fast a quench leaves more disorder than a real glass has, and the composition may really crystallise or unmix. VASP then calculated the cells in r²SCAN+rVV10 at one k-point, without spin. A learned potential proposes how the ions follow a strain or a field, and directions in which it slides are pinned. That can leave one cell's modulus a fifth too high. The moduli are Voigt's averages, an upper bound. Neighbours are counted within 1.32 times the cation's usual distance to its three nearest anions, and their means are over the cations. The mean bond length averages each kind of bond's median. The formation energy is from the elements' crystals and molecules, with no correction. The electrons' responses are plain r²SCAN's. The spectrum is of independent electrons on a finer mesh, with the empty bands raised by HSE06's shift. Tauc's line is fitted where α is 30,000 to 200,000 per cm, and no gap is given where it ends well below the cells' lowest transitions. The index is at 633 nm, from ε∞ in a finite field, with that spectrum's dispersion.", "check_against_measurements": {"summary": "Against measurements on dense films and bulk glasses of oxides and oxynitrides, this method's mean error, and its root-mean-square error in a change, were: density 1% low and 5% (45 cases); Young's modulus 18% low and 21% (29 cases); index 1% high and 3% (34 cases); dielectric constant κ 3% low and 37% (76 cases); Tauc gap 13% low and 23% (31 cases, and 1 with no value). Over amorphous materials of all sorts, they were 1% high and 2% for 50 bond lengths, and 1% high and 13% for 53 coordination numbers. No formation energy or thermal conductivity was compared.", "properties": {"density": {"bar": "met", "least_change_taken_as_resolved": "12%"}, "Young's modulus": {"bar": "missed, with an error in a change of 21% (23% among films), against a bar of 11% and 64% for predicting no change", "least_change_taken_as_resolved": "26%"}, "refractive index": {"bar": "missed, with an error in a change of 4.1% among films, against a bar of 3.5% and 19% for predicting no change", "least_change_taken_as_resolved": "7%"}, "dielectric constant κ": {"bar": "missed, with an error in a change of 37% (45% among films), against a bar of 15% and 90% for predicting no change", "least_change_taken_as_resolved": "57%"}, "Tauc gap": {"bar": "missed, with an error in a change of 23%, against a bar of 9% and 39% for predicting no change", "least_change_taken_as_resolved": "26%"}, "mean bond length": {"bar": "missed, with an error in a change of 2.7% among films, against a bar of 2% and 22% for predicting no change", "least_change_taken_as_resolved": "4%"}, "mean coordination number": {"bar": "missed, with an error in a change of 13% (15% among films), against a bar of 10% and 69% for predicting no change", "least_change_taken_as_resolved": "17%"}}}, "atoms_in_the_cell": {"Ge": 8, "Hf": 25, "O": 66}, "density_g_per_cm3": 7.866, "youngs_modulus_gpa": 123.368, "mean_coordination": 5.818, "mean_bond_length_angstrom": 2.052, "formation_energy_ev_per_atom": -3.205, "static_dielectric_constant": 14.106, "refractive_index": 1.981, "tauc_gap_ev": 5.141, "bulk_modulus_gpa": 91.999, "shear_modulus_gpa": 48.322, "electronic_dielectric_constant": 3.815, "hse06_gap_between_levels_at_gamma_ev": 4.872, "failures": [], "structure_from_the_learned_potential": {"cubic_cell_side_angstrom": 10.922, "positions_angstrom": {"Ge": [[6.064, 3.015, 8.323], [2.037, 7.88, 5.28], [3.926, 10.841, 4.414], [10.863, 5.548, 5.768], [5.935, 6.34, 4.416], [5.18, 0.601, 7.056], [9.695, 8.354, 4.987], [10.758, 2.765, 3.773]], "Hf": [[0.025, 2.417, 7.688], [6.853, 9.343, 5.2], [7.096, 2.134, 0.448], [9.526, 0.131, 10.211], [9.838, 3.821, 0.456], [5.636, 5.973, 1.464], [8.386, 0.419, 3.02], [1.962, 0.698, 1.471], [0.291, 5.877, 2.43], [3.855, 8.63, 2.328], [0.538, 0.146, 5.064], [3.575, 6.189, 9.776], [3.435, 4.78, 6.768], [0.859, 8.769, 10.888], [0.412, 5.668, 9.091], [5.387, 7.982, 7.814], [4.036, 9.964, 10.11], [2.13, 3.842, 1.043], [3.622, 3.954, 3.616], [7.436, 5.625, 9.597], [9.195, 8.053, 8.225], [8.696, 7.471, 2.187], [1.252, 9.319, 7.738], [6.993, 9.326, 0.095], [3.31, 2.243, 9.553]], "O": [[0.509, 0.147, 7.081], [6.811, 1.314, 2.139], [5.148, 9.432, 0.929], [7.459, 0.377, 10.54], [8.324, 9.587, 1.695], [10.677, 9.422, 9.191], [2.37, 8.042, 3.609], [2.44, 10.505, 5.234], [5.016, 9.474, 4.103], [4.643, 1.147, 5.445], [3.948, 8.051, 9.236], [2.92, 2.515, 2.385], [10.479, 3.764, 9.468], [3.593, 0.821, 0.086], [5.07, 4.277, 2.212], [10.369, 7.272, 3.636], [0.24, 7.423, 7.897], [6.081, 7.432, 5.775], [8.661, 9.026, 6.435], [3.894, 6.901, 0.91], [3.39, 10.792, 2.756], [0.21, 3.554, 2.14], [7.152, 5.99, 3.174], [9.383, 5.497, 1.751], [7.824, 4.11, 0.093], [0.513, 8.809, 5.634], [2.169, 9.866, 9.361], [3.353, 4.123, 10.452], [0.008, 2.15, 5.525], [7.281, 7.254, 0.678], [0.657, 5.138, 0.366], [1.839, 2.337, 8.265], [1.659, 6.152, 5.611], [5.645, 9.842, 6.78], [10.624, 7.704, 1.211], [9.579, 6.731, 5.982], [7.198, 7.268, 8.361], [4.119, 0.55, 8.444], [4.956, 7.089, 3.126], [0.824, 1.216, 3.274], [0.226, 10.714, 0.597], [5.613, 2.505, 9.957], [7.217, 4.271, 8.178], [9.194, 1.895, 0.577], [2.269, 5.251, 8.339], [2.282, 5.136, 2.717], [5.575, 5.674, 10.33], [9.91, 10.105, 4.179], [2.906, 8.332, 6.729], [2.495, 9.419, 0.942], [9.689, 1.294, 8.715], [8.493, 9.205, 9.715], [4.629, 6.095, 7.818], [9.363, 6.333, 9.447], [4.382, 3.302, 7.816], [10.754, 4.615, 4.257], [2.752, 3.578, 5.349], [10.846, 4.534, 7.172], [9.166, 2.173, 3.458], [8.088, 8.264, 4.008], [1.661, 7.064, 10.105], [6.564, 1.615, 7.393], [4.833, 5.09, 5.036], [7.328, 0.176, 4.596], [1.56, 2.199, 0.09], [5.846, 9.464, 9.314]]}}, "structure_relaxed_by_dft": {"cubic_cell_side_angstrom": 10.879, "positions_angstrom": {"Ge": [[6.048, 3.017, 8.27], [2.052, 7.869, 5.252], [3.919, 10.791, 4.383], [10.81, 5.547, 5.766], [5.928, 6.292, 4.404], [5.156, 0.612, 7.018], [9.652, 8.332, 4.962], [10.725, 2.765, 3.775]], "Hf": [[0.002, 2.402, 7.655], [6.841, 9.316, 5.177], [7.029, 2.14, 0.465], [9.463, 0.129, 10.183], [9.795, 3.795, 0.482], [5.635, 5.929, 1.458], [8.349, 0.442, 2.982], [1.964, 0.687, 1.454], [0.331, 5.852, 2.443], [3.854, 8.582, 2.312], [0.536, 0.145, 5.048], [3.562, 6.167, 9.734], [3.39, 4.764, 6.732], [0.852, 8.745, 10.846], [0.406, 5.643, 9.076], [5.346, 7.952, 7.767], [4.022, 9.927, 10.076], [2.146, 3.825, 1.043], [3.63, 3.885, 3.617], [7.417, 5.62, 9.563], [9.16, 8.017, 8.181], [8.692, 7.437, 2.17], [1.255, 9.283, 7.717], [6.966, 9.278, 0.087], [3.291, 2.238, 9.503]], "O": [[0.509, 0.161, 7.066], [6.742, 1.309, 2.153], [5.137, 9.399, 0.927], [7.397, 0.379, 10.517], [8.317, 9.557, 1.666], [10.627, 9.365, 9.155], [2.34, 7.992, 3.565], [2.434, 10.42, 5.201], [5.009, 9.422, 4.067], [4.612, 1.165, 5.406], [3.912, 8.033, 9.191], [2.915, 2.47, 2.376], [10.407, 3.744, 9.448], [3.594, 0.829, 0.092], [5.047, 4.224, 2.162], [10.347, 7.244, 3.64], [0.255, 7.384, 7.854], [6.06, 7.398, 5.755], [8.626, 9.019, 6.41], [3.883, 6.871, 0.909], [3.38, 10.734, 2.731], [0.234, 3.542, 2.144], [7.134, 5.931, 3.148], [9.371, 5.472, 1.759], [7.779, 4.112, 0.121], [0.515, 8.786, 5.616], [2.145, 9.853, 9.342], [3.364, 4.109, 10.404], [10.879, 2.144, 5.518], [7.277, 7.211, 0.659], [0.673, 5.105, 0.367], [1.823, 2.361, 8.216], [1.657, 6.139, 5.606], [5.608, 9.806, 6.735], [10.6, 7.671, 1.229], [9.511, 6.723, 5.978], [7.171, 7.237, 8.314], [4.088, 0.546, 8.403], [4.946, 7.043, 3.116], [0.818, 1.202, 3.267], [0.216, 10.68, 0.596], [5.585, 2.506, 9.905], [7.213, 4.265, 8.137], [9.129, 1.873, 0.612], [2.25, 5.224, 8.323], [2.305, 5.098, 2.725], [5.557, 5.664, 10.28], [9.864, 10.071, 4.153], [2.939, 8.296, 6.707], [2.496, 9.379, 0.928], [9.618, 1.285, 8.685], [8.442, 9.192, 9.642], [4.599, 6.059, 7.787], [9.338, 6.335, 9.435], [4.361, 3.281, 7.762], [10.711, 4.615, 4.249], [2.7, 3.55, 5.323], [10.786, 4.518, 7.163], [9.125, 2.186, 3.445], [8.044, 8.219, 3.973], [1.646, 7.044, 10.078], [6.554, 1.608, 7.353], [4.804, 5.052, 5.019], [7.297, 0.188, 4.569], [1.558, 2.197, 0.077], [5.823, 9.422, 9.263]]}}, "run_times": ["melt and quench on the learned potential PET-MAD-S 1.6 (with VASP's single points, to correct its pressure), 6 runs (99 to 102 atoms): 6,439 to 11,602 s each on 4 vCPUs (AMD EPYC).", "r²SCAN+rVV10 relaxation in VASP, 6 runs (99 to 102 atoms): 676 to 2,407 s each on 16 vCPUs (AMD EPYC, Intel Xeon).", "r²SCAN response to a field in VASP, 4 runs (99 to 102 atoms): 1,409 to 2,532 s each on 16 vCPUs (AMD EPYC).", "r²SCAN+rVV10 force constants in VASP, 4 runs (99 to 102 atoms): 830 to 985 s each on 16 vCPUs (AMD EPYC).", "r²SCAN+rVV10 elastic constants in VASP, with no result: 1,855 s on 16 vCPUs (AMD EPYC).", "HSE06 levels in VASP, 4 runs (99 to 102 atoms): 181 to 370 s each on 16 vCPUs (AMD EPYC, Intel Xeon).", "r²SCAN optical spectrum in VASP, 4 runs (99 to 102 atoms): 523 to 1,025 s each on 16 vCPUs (AMD EPYC, Intel Xeon).", "r²SCAN+rVV10 elastic constants in VASP, 5 runs (99 to 102 atoms): 1,507 to 3,360 s each on 16 vCPUs (AMD EPYC, Intel Xeon)."]}